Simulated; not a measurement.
{"formula": "CsLi2NbS4", "space_group": "I-42m", "property": "relaxed structure and formation energy", "method": {"name": "r²SCAN+rVV10", "program": "dft"}, "notes": ["A learned potential took the relaxation's first steps, and DFT finished it. No distortion of lower symmetry was looked for, except any that an order of spins or orbitals brings, so the crystal may be unstable against one.", "The hull is built from a list of measured and predicted phases of these elements, in the same method. Most of those were relaxed by a learned potential and then loosely by DFT, which in a few left the potential's cell as it was.", "In our tests the cohesive energies of 22 transition metals missed by 0.4 eV per atom on average, and a compound carries its elements' errors in proportion.", "The formation energy is relative to bcc Cs, bcc Li, bcc Nb and orthorhombic S₈.", "Our list of phases has no other structure of this formula, so none was compared.", "The gap in r²SCAN+rVV10 is typically 20 to 30% too narrow, by our tests."], "values": {"formation_energy_eV_per_atom": -1.339, "energy_above_hull_meV_per_atom": 80, "cohesive_energy_eV_per_atom": 4.23, "band_gap_eV": 2.35, "gap_is_direct": false, "least_direct_gap_eV": 2.42, "density_g_per_cm3": 2.96, "volume_Å3_per_atom": 25.8, "magnetic_order": "none", "dimensions_of_bonding": 3, "is_polar": false, "nearest_neighbours_Å": {"Nb–S": 2.28, "Li–S": 2.62, "Cs–S": 3.31}, "neighbours": {"Cs": "8 S (4 at 3.31 and 4 at 3.55 Å) [CsS₈ triangular dodecahedron]", "Li": "4 S at 2.62 Å [LiS₄, with angles of 96 and 143°]", "Nb": "4 S at 2.28 Å [NbS₄ tetrahedron]", "S": "1 Nb at 2.28 Å, 2 Li at 2.62 Å and 2 Cs at 3.31 and 3.55 Å"}, "lowest_mixture_of_other_formulas": [{"formula": "Li3NbS4", "space_group": "I-43m", "share_of_atoms": 0.5, "formation_energy_eV_per_atom": -1.359, "structure_is_from": "the Materials Project"}, {"formula": "Cs2LiNbS4", "space_group": "P-1", "share_of_atoms": 0.5, "formation_energy_eV_per_atom": -1.478, "structure_is_from": "the Materials Project"}], "energy_above_that_mixture_meV_per_atom": 80}, "structure": {"cell": {"a": 6.831, "c": 8.849}, "sites": [["Cs", "2a", 0, 0, 0], ["Li", "4d", 0, 0.5, 0.25], ["Nb", "2b", 0, 0, 0.5], ["S", "8i", 0.1884, 0.1884, 0.3441]], "relaxed_in": "r²SCAN+rVV10", "before_relaxation": {"source": "a calculated one from the Alexandria database", "space_group": "I-42m", "cell": {"a": 6.882, "c": 9.078}, "sites": [["Cs", "2a", 0, 0, 0], ["Li", "4d", 0, 0.5, 0.25], ["Nb", "2b", 0, 0, 0.5], ["S", "8i", 0.1881, 0.1881, 0.3465]]}}, "notes_on_the_results": {"notes": ["Through its 4 S, Li shares corners with 4 Li (Li–S–Li 134°) and 4 Nb. Through its 4 S, Nb shares corners with 8 Li. That count leaves out Cs.", "No moments survive from a start with parallel spins.", "The band gap is indirect, from the zone-boundary point k = (0.5, 0.5, 0) to the zone-boundary point k = (0, 0, 1). The least direct gap lies at the zone-boundary point k = (0, 0, 1). Here k is in the reciprocal axes of the conventional cell."], "on_the_method": {"known_error": "On compounds with a large volume per atom in our tests, it missed measured formation enthalpies by 0.06 eV per atom and volumes by 1.7% on average. Its competing phases and elements may have used any of our builds. Put on one zero, their energies agreed within 0.13 meV per atom in nine of ten, but about one magnetic run in fifty ended in another state."}}, "run_times": {"relaxation_and_ground_state": ["The learned potential PET-MAD, first guess at the structure, which DFT may not use (8 atoms): 19 s on 4 vCPUs (AMD EPYC).", "r²SCAN+rVV10 single point, 2 runs (8 atoms): 9 s (192 k-points) and 12 s (75 k-points, spin-polarised) on 4 vCPUs (Intel Xeon).", "r²SCAN+rVV10 relaxation (8 atoms, 75 k-points, 5 steps): 13 s on 4 vCPUs (Intel Xeon).", "r²SCAN+rVV10 single point with band energies, 2 runs (8 atoms, 75 k-points): 9 s (bands at 22 k-points) and 14 s (bands at 59 k-points) on 4 vCPUs (Intel Xeon).", "Together these used 5.1 vCPU-minutes."]}}